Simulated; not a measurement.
{"formula": "RbSH", "space_group": "R3m", "property": "relaxed structure and formation energy", "method": {"name": "r²SCAN+rVV10", "program": "dft"}, "notes": ["A learned potential took the relaxation's first steps, and DFT finished it. No distortion of lower symmetry was looked for, except any that an order of spins or orbitals brings, so the crystal may be unstable against one.", "The hull is built from a list of measured and predicted phases of these elements, in the same method. Most of those were relaxed by a learned potential and then loosely by DFT, which in a few left the potential's cell as it was.", "The formation energy leaves out zero-point energy, which matters with so much hydrogen.", "The formation energy is relative to bcc Rb, H₂ molecules and orthorhombic S₈.", "The gap in r²SCAN+rVV10 is typically 20 to 30% too narrow, by our tests."], "structure": {"cell": {"a": 5.181, "c": 9.881}, "sites": [["Rb", "3a", 0, 0, 0], ["H", "3a", 0, 0, 0.3657], ["S", "3a", 0, 0, 0.5019]], "relaxed_in": "r²SCAN+rVV10", "before_relaxation": {"source": "a calculated one from the Alexandria database", "space_group": "R3m", "cell": {"a": 5.235, "c": 10.349}, "sites": [["Rb", "3a", 0, 0, 0], ["H", "3a", 0, 0, 0.373], ["S", "3a", 0, 0, 0.5038]]}}, "values": {"formation_energy_eV_per_atom": -0.912, "energy_above_hull_meV_per_atom": 16, "cohesive_energy_eV_per_atom": 2.99, "band_gap_eV": 3.64, "gap_is_direct": true, "least_direct_gap_eV": 3.64, "density_g_per_cm3": 2.57, "volume_Å3_per_atom": 25.53, "magnetic_order": "none", "dimensions_of_bonding": 3, "is_polar": true, "nearest_neighbours_Å": {"H–S": 1.35, "Rb–S": 3.41}, "neighbours": {"Rb": "6 S (3 at 3.41 and 3 at 3.42 Å) [RbS₆ octahedron, angles 81 to 99°]", "H": "1 S at 1.35 Å", "S": "1 H at 1.35 Å and 6 Rb (3 at 3.41 and 3 at 3.42 Å)"}, "lowest_mixture_of_other_formulas": [{"formula": "Rb(H2S)(SH)", "space_group": "P-1", "share_of_atoms": 0.667, "formation_energy_eV_per_atom": -0.54, "structure_is_from": "Alexandria"}, {"formula": "Rb2S", "space_group": "Fm-3m", "share_of_atoms": 0.333, "formation_energy_eV_per_atom": -1.227, "structure_is_from": "the Materials Project"}], "energy_above_that_mixture_meV_per_atom": -143}, "measured": ["Measured on RbHS (R-3m): formation enthalpy -268.2 kJ/mol, or -0.9266 eV/atom (298 K).", "Measured on RbHS (R-3m): formation enthalpy -62.4 kcal/mol (298 K)."], "notes_on_the_results": {"notes": ["The crystal lies 16 meV per atom above another structure of this formula, one built by analogy with a form of CsHS, in space group I4/m. That structure has a formation energy of −0.928 eV per atom and 22.1 Å³ per atom, and is listed with 12 atoms in its primitive cell. On its own mesh of k-points, that structure's gap is 4.0 eV in r²SCAN+rVV10.", "Another structure of this formula, one from the Materials Project in space group P2_1/m, lies 3 meV per atom below the crystal, which counts as a tie, and has nearly the same volume.", "No moments survive from a start with parallel spins.", "The band gap is direct, at Γ."], "on_the_method": {"known_error": "On compounds with a large volume per atom in our tests, it missed measured formation enthalpies by 0.06 eV per atom and volumes by 1.7% on average. Its competing phases and elements may have used any of our builds. Put on one zero, their energies agreed within 0.13 meV per atom in nine of ten, but about one magnetic run in fifty ended in another state."}}, "run_times": {"relaxation_and_ground_state": ["The learned potential PET-MAD, first guess at the structure, which DFT may not use (3 atoms): 9 s on 4 vCPUs (AMD EPYC).", "r²SCAN+rVV10 single point, 2 runs (3 atoms): 8 s (676 k-points) and 9 s (5×5×5 k-mesh, spin-polarised) on 4 vCPUs (Intel Xeon).", "r²SCAN+rVV10 relaxation (3 atoms, 5×5×5 k-mesh, 6 steps): 9 s on 4 vCPUs (Intel Xeon).", "r²SCAN+rVV10 single point with band energies, 2 runs (3 atoms, 5×5×5 k-mesh): 5 s (bands at 3 k-points) and 8 s (bands at 101 k-points) on 4 vCPUs (Intel Xeon).", "Together these used 3.2 vCPU-minutes."]}}